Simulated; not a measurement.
{"series": "Re on Mo in 2H-MoSe₂", "what_changes": "the dopant's concentration, and with it the shape of its ordered array", "about": "These values are gathered from the members' own records, and the series may have further members that aren't given here. A pair of members is compared in the methods that have both. The methods disagree on it if two put it in opposite orders, each by more than any stated margin, and it's otherwise too close to tell if one is within that margin. Signs are counted likewise. A percentage is null where the mean size is within the margin. Agreement between methods doesn't show that they're right.", "quantities": [{"quantity": "free electrons for each dopant, with holes negative", "methods_and_checks": ["Plane-wave PAW calculations in VASP 6.6.1 (our patched build) of ordered supercells with the undoped lattice, on r²SCAN's structures (with rVV10 in a layered host), with no spin–orbit coupling. Our own script unfolds their bands onto the host's."], "members": [{"member": "2% of the Mo sites (3.2×10²⁰ cm⁻³)", "note": "In TASK it has a moment. In TASK its carriers are neither clearly free nor clearly bound. In TASK a band edge isn't well defined.", "r²SCAN": 1.0, "LAK": 1.0}, {"member": "3.12% of the Mo sites (5.0×10²⁰ cm⁻³)", "note": "In TASK and LAK it has a moment. In TASK its carriers are neither clearly free nor clearly bound. In TASK and LAK a band edge isn't well defined. In r²SCAN and LAK it mixes so much with the band that its mass is rough.", "r²SCAN": 1.0, "LAK": 1.0}, {"member": "4.17% of the Mo sites (6.7×10²⁰ cm⁻³)", "note": "In LAK it has a moment. In r²SCAN a band edge isn't well defined.", "HSE06": 1.0, "r²SCAN": 1.0, "TASK": 1.0, "LAK": 1.0}, {"member": "12.5% of the Mo sites (2.0×10²¹ cm⁻³)", "note": "In TASK and LAK it has a moment.", "r²SCAN": 1.0, "TASK": 1.0, "LAK": 1.0}], "agreement": {"margin": 0.15, "all methods": {"on_each_member's_sign": {"agree": 4, "disagree": 0}, "on_each_pair's_order": {"agree": 0, "disagree": 0, "too_close_to_tell": 6}}, "LAK against r²SCAN": {"on_each_member's_sign": {"agree": 4, "disagree": 0}, "on_each_pair's_order": {"agree": 0, "disagree": 0, "too_close_to_tell": 6}, "mean_difference": 0.0, "mean_absolute_difference_as_percent_of_the_mean_size": 0.0, "mean_absolute_difference_in_changes_between_members_as_percent_of_their_mean_size": null}, "TASK against r²SCAN": {"on_each_member's_sign": {"agree": 2, "disagree": 0}, "on_each_pair's_order": {"agree": 0, "disagree": 0, "too_close_to_tell": 1}, "mean_difference": 0.0, "mean_absolute_difference_as_percent_of_the_mean_size": 0.0, "mean_absolute_difference_in_changes_between_members_as_percent_of_their_mean_size": null}}}, {"quantity": "the change in the gap between the host's band edges, at the undoped lattice, in eV", "methods_and_checks": ["Plane-wave PAW calculations in VASP 6.6.1 (our patched build) of ordered supercells with the undoped lattice, on r²SCAN's structures (with rVV10 in a layered host), with no spin–orbit coupling. Our own script unfolds their bands onto the host's. None of these functionals has the carriers' dynamical screening, which narrows a real doped crystal's gap, and only the hybrid has part of their exchange. The gap's narrowing by carriers missed our check: for Si in β-Ga₂O₃ and Zn in GaAs, HSE06 gave only about 12% of that inferred from measurements, and the meta-GGAs about 5%. For 11 isovalent dopants in tetrahedral hosts and In₂O₃, HSE06's change of gap, with the lattice free, always had the measured sign, and a median error of 0.02 eV, or 18% (15 to 34% in the meta-GGAs). It missed our check on the differences between one host's dopants. The array's shape matters. For 147 dopants in two shapes of cell, scaled to one concentration, r²SCAN's change of gap differed by a median of 0.012 eV (28% of it), and for one in ten by over 0.04 eV, or more than its own size. The edges are the host's own, at Γ and at 0.54 of the way from Γ to K, and each is the mean of any states that the dopant splits, at one k-point of the cell. Its own states, a split-off one or another valley may lie further into the gap."], "members": [{"member": "2% of the Mo sites (3.2×10²⁰ cm⁻³)", "note": "In TASK it has a moment. In TASK its carriers are neither clearly free nor clearly bound. In TASK a band edge isn't well defined.", "r²SCAN": -0.013, "LAK": -0.01}, {"member": "3.12% of the Mo sites (5.0×10²⁰ cm⁻³)", "note": "In TASK and LAK it has a moment. In TASK its carriers are neither clearly free nor clearly bound. In TASK and LAK a band edge isn't well defined. In r²SCAN and LAK it mixes so much with the band that its mass is rough.", "r²SCAN": -0.021}, {"member": "4.17% of the Mo sites (6.7×10²⁰ cm⁻³)", "note": "In LAK it has a moment. In r²SCAN a band edge isn't well defined.", "HSE06": -0.001, "TASK": -0.009, "LAK": -0.004}, {"member": "12.5% of the Mo sites (2.0×10²¹ cm⁻³)", "note": "In TASK and LAK it has a moment.", "r²SCAN": -0.005, "TASK": 0.001, "LAK": -0.006}], "agreement": {"margin": 0.01, "all methods": {"on_each_member's_sign": {"agree": 0, "disagree": 0, "too_close_to_tell": 3}, "on_each_pair's_order": {"agree": 0, "disagree": 0, "too_close_to_tell": 2}}, "LAK against r²SCAN": {"on_each_member's_sign": {"agree": 0, "disagree": 0, "too_close_to_tell": 2}, "on_each_pair's_order": {"agree": 0, "disagree": 0, "too_close_to_tell": 1}, "mean_difference": 0.001, "mean_absolute_difference_as_percent_of_the_mean_size": null, "mean_absolute_difference_in_changes_between_members_as_percent_of_their_mean_size": null}}}, {"quantity": "the electrons' optical mass, in free electron masses", "methods_and_checks": ["Plane-wave PAW calculations in VASP 6.6.1 (our patched build) of ordered supercells with the undoped lattice, on r²SCAN's structures (with rVV10 in a layered host), with no spin–orbit coupling. Our own script unfolds their bands onto the host's. The masses missed our check against measured plasma energies: for 10 pairs of host and dopant, HSE06's median error was 32%, and the meta-GGAs' 19 to 34%. In HSE06, Mo in In₂O₃ got no mass, and counts as a miss. P in Ge was within 1%, Sn in In₂O₃ about 10% too light, C in GaAs 45% too heavy, and Nb in SrTiO₃ 65% too light. Two labs' masses for Al in ZnO themselves differ by a factor of 1.8. Between two shapes of cell, for 120 donors and acceptors in r²SCAN, the dopant's effect on the Fermi level differed by a median of 0.006 eV (2% of its depth), and for one in ten by over 0.04 eV (9%). Its effect on the mass differed by under 4% of the mass for nine in ten."], "members": [{"member": "2% of the Mo sites (3.2×10²⁰ cm⁻³)", "note": "In TASK it has a moment. In TASK its carriers are neither clearly free nor clearly bound. In TASK a band edge isn't well defined.", "r²SCAN": 0.683, "LAK": 0.65}, {"member": "3.12% of the Mo sites (5.0×10²⁰ cm⁻³)", "note": "In TASK and LAK it has a moment. In TASK its carriers are neither clearly free nor clearly bound. In TASK and LAK a band edge isn't well defined. In r²SCAN and LAK it mixes so much with the band that its mass is rough.", "r²SCAN": 0.702, "LAK": 0.679}, {"member": "4.17% of the Mo sites (6.7×10²⁰ cm⁻³)", "note": "In LAK it has a moment. In r²SCAN a band edge isn't well defined.", "HSE06": 0.624, "TASK": 0.736, "LAK": 0.685}, {"member": "12.5% of the Mo sites (2.0×10²¹ cm⁻³)", "note": "In TASK and LAK it has a moment.", "r²SCAN": 0.661, "TASK": 0.862, "LAK": 0.799}], "agreement": {"margin": 0.05, "all methods": {"on_each_member's_sign": {"agree": 4, "disagree": 0}, "on_each_pair's_order": {"agree": 1, "disagree": 0, "too_close_to_tell": 3}}, "r²SCAN against LAK": {"on_each_member's_sign": {"agree": 3, "disagree": 0}, "on_each_pair's_order": {"agree": 0, "disagree": 0, "too_close_to_tell": 3}, "mean_difference": -0.0273, "mean_absolute_difference_as_percent_of_the_mean_size": 9.1, "mean_absolute_difference_in_changes_between_members_as_percent_of_their_mean_size": 114.8}, "TASK against LAK": {"on_each_member's_sign": {"agree": 2, "disagree": 0}, "on_each_pair's_order": {"agree": 1, "disagree": 0}, "mean_difference": 0.057, "mean_absolute_difference_as_percent_of_the_mean_size": 7.7, "mean_absolute_difference_in_changes_between_members_as_percent_of_their_mean_size": 10.5}}}, {"quantity": "the electrons' optical mass over that of the undoped host's rigid bands with as many, less one, in %", "methods_and_checks": ["Plane-wave PAW calculations in VASP 6.6.1 (our patched build) of ordered supercells with the undoped lattice, on r²SCAN's structures (with rVV10 in a layered host), with no spin–orbit coupling. Our own script unfolds their bands onto the host's. Between two shapes of cell, for 120 donors and acceptors in r²SCAN, the dopant's effect on the Fermi level differed by a median of 0.006 eV (2% of its depth), and for one in ten by over 0.04 eV (9%). Its effect on the mass differed by under 4% of the mass for nine in ten."], "members": [{"member": "2% of the Mo sites (3.2×10²⁰ cm⁻³)", "note": "In TASK it has a moment. In TASK its carriers are neither clearly free nor clearly bound. In TASK a band edge isn't well defined.", "r²SCAN": 7.0, "LAK": 2.0}, {"member": "3.12% of the Mo sites (5.0×10²⁰ cm⁻³)", "note": "In TASK and LAK it has a moment. In TASK its carriers are neither clearly free nor clearly bound. In TASK and LAK a band edge isn't well defined. In r²SCAN and LAK it mixes so much with the band that its mass is rough.", "r²SCAN": 5.0, "LAK": 2.0}, {"member": "4.17% of the Mo sites (6.7×10²⁰ cm⁻³)", "note": "In LAK it has a moment. In r²SCAN a band edge isn't well defined.", "HSE06": 0.0, "TASK": -2.0, "LAK": 1.0}, {"member": "12.5% of the Mo sites (2.0×10²¹ cm⁻³)", "note": "In TASK and LAK it has a moment.", "r²SCAN": -15.0, "TASK": -1.0, "LAK": 1.0}], "agreement": {"margin": 8.0, "all methods": {"on_each_member's_sign": {"agree": 0, "disagree": 0, "too_close_to_tell": 4}, "on_each_pair's_order": {"agree": 0, "disagree": 0, "too_close_to_tell": 4}}, "r²SCAN against LAK": {"on_each_member's_sign": {"agree": 0, "disagree": 0, "too_close_to_tell": 3}, "on_each_pair's_order": {"agree": 0, "disagree": 0, "too_close_to_tell": 3}, "mean_difference": -2.67, "mean_absolute_difference_as_percent_of_the_mean_size": null, "mean_absolute_difference_in_changes_between_members_as_percent_of_their_mean_size": null}, "TASK against LAK": {"on_each_member's_sign": {"agree": 0, "disagree": 0, "too_close_to_tell": 2}, "on_each_pair's_order": {"agree": 0, "disagree": 0, "too_close_to_tell": 1}, "mean_difference": -2.5, "mean_absolute_difference_as_percent_of_the_mean_size": null, "mean_absolute_difference_in_changes_between_members_as_percent_of_their_mean_size": null}}}, {"quantity": "the change in the gap once the lattice is free, in eV", "methods_and_checks": ["Plane-wave PAW calculations in VASP 6.6.1 (our patched build) of ordered supercells with the undoped lattice, on r²SCAN's structures (with rVV10 in a layered host), with no spin–orbit coupling. Our own script unfolds their bands onto the host's. None of these functionals has the carriers' dynamical screening, which narrows a real doped crystal's gap, and only the hybrid has part of their exchange. The gap's narrowing by carriers missed our check: for Si in β-Ga₂O₃ and Zn in GaAs, HSE06 gave only about 12% of that inferred from measurements, and the meta-GGAs about 5%. For 11 isovalent dopants in tetrahedral hosts and In₂O₃, HSE06's change of gap, with the lattice free, always had the measured sign, and a median error of 0.02 eV, or 18% (15 to 34% in the meta-GGAs). It missed our check on the differences between one host's dopants. The array's shape matters. For 147 dopants in two shapes of cell, scaled to one concentration, r²SCAN's change of gap differed by a median of 0.012 eV (28% of it), and for one in ten by over 0.04 eV, or more than its own size. The edges are the host's own, at Γ and at 0.54 of the way from Γ to K, and each is the mean of any states that the dopant splits, at one k-point of the cell. Its own states, a split-off one or another valley may lie further into the gap. To that is added the undoped host's change of gap, in r²SCAN+rVV10, under the strain that would free the doped cell."], "members": [{"member": "3.12% of the Mo sites (5.0×10²⁰ cm⁻³)", "note": "In TASK and LAK it has a moment. In TASK its carriers are neither clearly free nor clearly bound. In TASK and LAK a band edge isn't well defined. In r²SCAN and LAK it mixes so much with the band that its mass is rough.", "r²SCAN": -0.026}, {"member": "4.17% of the Mo sites (6.7×10²⁰ cm⁻³)", "note": "In LAK it has a moment. In r²SCAN a band edge isn't well defined.", "HSE06": -0.009, "TASK": -0.017, "LAK": -0.012}, {"member": "12.5% of the Mo sites (2.0×10²¹ cm⁻³)", "note": "In TASK and LAK it has a moment.", "r²SCAN": -0.027, "TASK": -0.021, "LAK": -0.028}]}, {"quantity": "the lattice's mean linear strain over the dopants' density, in Å³", "methods_and_checks": ["r²SCAN+rVV10 in VASP 6.6.1 (our patched build): the stress of an ordered supercell, relaxed at the undoped lattice, over the host's stiffness. Against measured lattices, for 17 dopants in Si, Ge, diamond, GaAs, GaSb and two oxides, the median error in the strain over the dopants' density was 0.25 Å³, or 9%, with every sign right, which passed our check. In those oxides, Nb's in SrTiO₃ was 1% too large, and Sn's in In₂O₃ 37% too small. It has no layered host. "], "members": [{"member": "3.12% of the Mo sites (5.0×10²⁰ cm⁻³)", "note": "In TASK and LAK it has a moment. In TASK its carriers are neither clearly free nor clearly bound. In TASK and LAK a band edge isn't well defined. In r²SCAN and LAK it mixes so much with the band that its mass is rough.", "r²SCAN+rVV10": -1.65}, {"member": "4.17% of the Mo sites (6.7×10²⁰ cm⁻³)", "note": "In LAK it has a moment. In r²SCAN a band edge isn't well defined.", "r²SCAN+rVV10": -1.53}, {"member": "12.5% of the Mo sites (2.0×10²¹ cm⁻³)", "note": "In TASK and LAK it has a moment.", "r²SCAN+rVV10": -0.8}]}, {"quantity": "the strain across c over the dopants' density, in Å³", "methods_and_checks": ["r²SCAN+rVV10 in VASP 6.6.1 (our patched build): the stress of an ordered supercell, relaxed at the undoped lattice, over the host's stiffness. Against measured lattices, for 17 dopants in Si, Ge, diamond, GaAs, GaSb and two oxides, the median error in the strain over the dopants' density was 0.25 Å³, or 9%, with every sign right, which passed our check. In those oxides, Nb's in SrTiO₃ was 1% too large, and Sn's in In₂O₃ 37% too small. It has no layered host. "], "members": [{"member": "3.12% of the Mo sites (5.0×10²⁰ cm⁻³)", "note": "In TASK and LAK it has a moment. In TASK its carriers are neither clearly free nor clearly bound. In TASK and LAK a band edge isn't well defined. In r²SCAN and LAK it mixes so much with the band that its mass is rough.", "r²SCAN+rVV10": -1.18}, {"member": "4.17% of the Mo sites (6.7×10²⁰ cm⁻³)", "note": "In LAK it has a moment. In r²SCAN a band edge isn't well defined.", "r²SCAN+rVV10": -0.98}, {"member": "12.5% of the Mo sites (2.0×10²¹ cm⁻³)", "note": "In TASK and LAK it has a moment.", "r²SCAN+rVV10": -0.1}]}, {"quantity": "the strain along c over the dopants' density, in Å³", "methods_and_checks": ["r²SCAN+rVV10 in VASP 6.6.1 (our patched build): the stress of an ordered supercell, relaxed at the undoped lattice, over the host's stiffness. Against measured lattices, for 17 dopants in Si, Ge, diamond, GaAs, GaSb and two oxides, the median error in the strain over the dopants' density was 0.25 Å³, or 9%, with every sign right, which passed our check. In those oxides, Nb's in SrTiO₃ was 1% too large, and Sn's in In₂O₃ 37% too small. It has no layered host. "], "members": [{"member": "3.12% of the Mo sites (5.0×10²⁰ cm⁻³)", "note": "In TASK and LAK it has a moment. In TASK its carriers are neither clearly free nor clearly bound. In TASK and LAK a band edge isn't well defined. In r²SCAN and LAK it mixes so much with the band that its mass is rough.", "r²SCAN+rVV10": -2.58}, {"member": "4.17% of the Mo sites (6.7×10²⁰ cm⁻³)", "note": "In LAK it has a moment. In r²SCAN a band edge isn't well defined.", "r²SCAN+rVV10": -2.62}, {"member": "12.5% of the Mo sites (2.0×10²¹ cm⁻³)", "note": "In TASK and LAK it has a moment.", "r²SCAN+rVV10": -2.2}]}]}